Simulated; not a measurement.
{"formula": "NaBiHgF6", "space_group": "P3", "property": "Bader charges", "method": {"name": "r²SCAN, with Bader's analysis of the density", "program": "our DFT code", "known_error": "In our tests on over 100 crystals, our DFT code's and VASP's mean charges of an element differed by 0.01 e in the median, and by about 0.3 e at most, in perchlorates, where our DFT code's match a calculation with all the electrons."}, "notes": ["A Bader charge is not an oxidation state: in a salt it's usually smaller, and in an alloy it also counts how the atoms share the space.", "Our own script averages the atoms' charges, and gives any maximum of the density on a bond between two like atoms of a non-metal or metalloid to those atoms.", "The values leave out spin–orbit coupling."], "caution": "The crystal's structure or ground state is in some doubt; see the notes after the results.", "values": {"mean_charges_e": {"Na": 0.91, "Bi": 2.28, "Hg": 1.38, "F": -0.76}, "mean_basin_volumes_Å3": {"Na": 8.5, "Bi": 15.2, "Hg": 16.1, "F": 12.9}}, "structure": {"cell": {"a": 6.052, "c": 3.697}, "sites": [["Na", "1a", 0, 0, 0], ["Bi", "1b", "1/3", "2/3", 0.307], ["Hg", "1c", "2/3", "1/3", 0.7861], ["F", "3d", 0.0869, 0.393, 0.7943], ["F", "3d", 0.3765, 0.3016, 0.2894]], "relaxed_in": "r²SCAN", "starting_structure": "a calculated one, made by putting other elements into a structure from the Materials Project or the Crystallography Open Database and relaxing it with the learned potential PET-OMat"}, "ground_state": {"method": "r²SCAN", "program": "our DFT code", "energy_above_hull_meV_per_atom": 0, "magnetic_order": "none"}, "notes_on_the_results": {"notes": ["The remaining notes are on the crystal's structure and ground state.", "Spin–orbit coupling narrows the gap in r²SCAN little, if at all. In our tests on such compounds of Pb, Bi or Po, that gap was typically 20 to 30% narrower than HSE06's, which may itself be too wide."]}, "run_times": {"this_property": ["Our DFT code, r²SCAN single point with Bader charges (9 atoms, 288 k-points): 12 s on 4 vCPUs (AMD EPYC)."]}}